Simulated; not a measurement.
{"formula": "HfZr3O8", "space_group": "P-1", "property": "vacancy", "of": {"defect": "Hf vacancy", "charge": 0}, "method": {"name": "r²SCAN supercell, relaxed in a fixed cell", "program": "dft", "known_error": "In 25 pure metals the vacancy's energy was 0.3 eV from the measured one on average and up to 1.1 eV off, and five vacancies other than O's in compounds with a gap were 0.2 to 1.1 eV too low; no alloy or metallic compound was checked, and of magnetic compounds only two oxides, whose O vacancies were 0.3 and 0.9 eV too high."}, "notes": ["Those differ slightly, which adds to the error of any difference between the runs, and can by itself fail a check.", "It is in a supercell of 96 atoms that repeats every 10.6 Å.", "In the compound the chemical potential of Hf is at most its element's, and wherever it is lower, the vacancy costs less by as much.", "Only the neutral defect was calculated, though in a crystal with a gap a charged one may cost less.", "The values leave out spin–orbit coupling.", "The remaining notes are on the crystal's structure and ground state.", "The gap in r²SCAN is typically 20 to 30% too narrow, by our tests."], "caution": "Some of these results are doubtful; see the notes after them.", "values": {"formation_energy_with_its_atom_put_in_its_element_eV": 15.27, "element_as": "hcp Hf (space group P6_3/mmc)", "change_of_net_moment_muB": 0.0}, "structure": {"cell": {"a": 5.144, "b": 5.322, "c": 10.43, "alpha": 89.94, "beta": 89.92, "gamma": 80.59}, "sites": [["Hf", "2i", 0.2236, 0.2091, 0.2291], ["Zr", "2i", 0.2233, 0.2091, 0.7292], ["Zr", "2i", 0.2245, 0.7098, 0.021], ["Zr", "2i", 0.224, 0.7095, 0.5214], ["O", "2i", 0.0488, 0.9766, 0.8782], ["O", "2i", 0.0497, 0.4786, 0.8709], ["O", "2i", 0.052, 0.9795, 0.3781], ["O", "2i", 0.0527, 0.4774, 0.3706], ["O", "2i", 0.4295, 0.3435, 0.583], ["O", "2i", 0.4305, 0.3447, 0.0842], ["O", "2i", 0.4308, 0.8467, 0.1667], ["O", "2i", 0.4322, 0.8427, 0.6669]], "relaxed_in": "r²SCAN", "starting_structure": "an ordered model of a disordered alloy, made by putting other elements into a structure from the Materials Project or the Crystallography Open Database and relaxing it with the learned potential PET-OMat"}, "ground_state": {"method": "r²SCAN", "program": "dft", "energy_above_hull_meV_per_atom": 0, "magnetic_order": "none"}, "notes_on_the_results": {"notes": ["With no atom moved, it would take 20.54 eV in a run without spin, and perhaps far less with spin.", "Relaxing moves the nearest atoms: 7 O by between 1.06 Å inwards and 0.24 Å outwards. That counts only the distance from the site, and the whole move is up to 1.66 Å. The distances that shorten by 0.4 Å or more, to under 3.6 Å, are 1 O–O from 2.83 to 1.42 Å, 1 O–O from 2.57 to 1.45 Å, 1 O–Zr from 3.94 to 3.20 Å, 1 O–Zr from 4.56 to 3.31 Å, 1 O–Zr from 4.54 to 3.45 Å, 1 O–O from 2.79 to 2.33 Å and 2 more, which may include new bonds.", "The crystal's gap in r²SCAN is 4.23 eV, and the vacancy leaves no level deep in it, and no free electrons or holes. Its empty levels lie down to about 0.3 eV under the conduction band, and its filled levels lie up to about 0.2 eV above the valence band.", "A learned potential (PET-OMat) gave DFT its first guess. It also pushed the atoms around this vacancy to look for other minima, and found 16 low ones, of which DFT took the three lowest. One of those led DFT to the form that counts. Such a search can miss a still lower one. Six further starting structures for DFT had a new bond or two between the vacancy's anions. Those gave no clearly lower form. Also relaxed: the same site from a starting structure with bonded anions, 0.65 eV higher (its largest move is O's 1.73 Å, its shortest new contact is O–O at 1.44 Å and its highest filled level lies about 0.4 eV above the valence band); the same site from another pushed guess, 0.89 eV higher (its largest move is O's 1.06 Å and its shortest new contact is O–O at 1.32 Å); the same site from a starting structure with bonded anions, 1.99 eV higher (its largest move is O's 1.21 Å and its shortest new contact is O–O at 1.35 Å); the same site from the undistorted crystal, 2.37 eV higher; the same site from a starting structure with bonded anions, 2.46 eV higher; the same site from a starting structure with bonded anions, 2.55 eV higher; the same site from a starting structure with bonded anions, 3.03 eV higher."]}, "run_times": {"this_property": ["The learned potential PET-OMat, relaxations of a supercell with a vacancy (95 atoms, 1 defect position): 84 s on 16 vCPUs (Intel Xeon).", "r²SCAN relaxation in a fixed cell, 15 runs (8 k-points): from 64 s (96 atoms, 6 steps) to 5.8 min (95 atoms, spin-polarised, 17 steps) on 16 vCPUs (AMD EPYC), summing to 39 min.", "r²SCAN single point, 24 runs: from 10 s (24 atoms, 72 k-points) to 1.8 min (95 atoms, 8 k-points, spin-polarised) on 16 vCPUs (AMD EPYC), summing to 29 min.", "r²SCAN single point (24 atoms, 32 k-points): 20 s on 4 vCPUs (AMD EPYC).", "r²SCAN single point (95 atoms, 8 k-points, spin-polarised): 5.0 min on 16 vCPUs (AMD EPYC).", "Together these used 20 vCPU-hours.", "Its runs, timed or not, include those on the perfect crystal, but not any shared ones behind its element's energy."]}}